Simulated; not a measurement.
{"formula": "CaMnP2O7", "space_group": "P-1", "property": "effective masses", "method": {"name": "r²SCAN+U without spin–orbit coupling or phonons, as the bare bands' conductivity masses, averaged over each edge's carriers at 300 K", "program": "The DFT code and BoltzTraP2 26.3.1"}, "notes": ["A carrier's mass is the harmonic mean over directions.", "The distance to the next band is the least at one k-point, among the states within 0.1 eV of the edge.", "The moments are held in their order, which a real crystal may have lost at 300 K. Another order, even of nearly the same energy, can halve or double a heavy mass.", "Values are capped at 50 mₑ. A heavier mass is only rough, and the interpolation's noise can make it far too light.", "These masses can depend strongly on the U, and with the same U two codes differed by a quarter in one of our tests. Real carriers in such a crystal may hop as small polarons, which are left out.", "The remaining notes are on the crystal's structure and ground state.", "In our tests on oxides of divalent Mn or Ni, the gap in r²SCAN with a U was mostly too narrow, by up to 1.8 eV.", "r²SCAN+U can choose the wrong magnetic order, or give one to a crystal that really has none."], "caution": "Some of these results are doubtful; see the notes after them.", "values": {"electron_mass_mₑ": 0.53, "electron_masses_by_direction_mₑ": {"at 11° from [1−10]": 0.49, "at 15° from c": 0.53, "at 18° from [11−1]": 0.58}, "electron_density_of_states_mass_mₑ": 0.52, "effective_density_of_conduction_states_at_300_K_per_cm3": 9.4e+18, "distance_to_the_next_conduction_band_of_its_spin_eV": 0.44, "hole_mass_mₑ": 43, "hole_masses_by_direction_mₑ": {"at 10° from [11−1]": 26, "at 26° from [1−11]": 43, "at 17° from [1−1−1]": "over 50"}, "hole_density_of_states_mass_mₑ": 18, "effective_density_of_valence_states_at_300_K_per_cm3": 1.9e+21, "distance_to_the_next_valence_band_of_its_spin_eV": 0.0}, "structure": {"cell": {"a": 6.633, "b": 6.605, "c": 6.549, "alpha": 83.14, "beta": 87.26, "gamma": 66.01}, "sites": [["Ca", "2i", 0.1869, 0.264, 0.371], ["Mn", "2i", 0.2329, 0.8952, 0.8499], ["P", "2i", 0.26, 0.7645, 0.3545], ["P", "2i", 0.3181, 0.3642, 0.8678], ["O", "2i", 0.1388, 0.945, 0.1788], ["O", "2i", 0.1427, 0.6184, 0.4337], ["O", "2i", 0.1439, 0.6007, 0.8678], ["O", "2i", 0.2583, 0.2099, 0.7543], ["O", "2i", 0.3109, 0.8816, 0.5201], ["O", "2i", 0.4141, 0.2575, 0.081], ["O", "2i", 0.4836, 0.5983, 0.263]], "relaxed_in": "r²SCAN+U (U = 1.7 eV on Mn)", "starting_structure": "a calculated one from the Materials Project"}, "ground_state": {"method": "r²SCAN+U", "program": "dft", "energy_above_hull_meV_per_atom": 0, "magnetic_order": "antiferromagnetic"}, "notes_on_the_results": {"notes": ["Holes: 26.1 mₑ at 10° from [11−1], 42.9 at 26° from [1−11] and 130 at 17° from [1−1−1], with a harmonic mean of 43.5. Their density-of-states mass, with all bands and valleys, is 17.6 mₑ. At the edge's own wavevector, the next band of its spin lies 0.12 eV lower. Among the states within 0.1 eV of the edge, that vertical distance falls to zero.", "The magnetic cell is twice as large as the crystal's primitive cell. That folds the bands, so the next band can be the same one, brought from another wavevector.", "The remaining notes are on the crystal's structure and ground state.", "The crystal's relaxation moved far from the starting structure."], "on_the_method": {"known_error": "We have no test on magnets or on bands as narrow as its holes', whose masses depend strongly on the functional and the U, and whose real carriers often hop as small polarons."}}, "run_times": {"this_property": ["r²SCAN+U single point with band energies, 6 runs (44 atoms, 75 k-points, spin-polarised): from 34 s (bands at 1 k-point) to 3.2 min (bands at 320 k-points) on 16 vCPUs (AMD EPYC), summing to 13 min.", "BoltzTraP2, band interpolation and Boltzmann transport (44 atoms, 10 bands, 412 irreducible k-points): 6 s on 4 vCPUs (AMD EPYC).", "Together these used 3.5 vCPU-hours."]}}